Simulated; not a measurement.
{"material": "amorphous ScYO₃ on GaAs", "family": "amorphous insulators on silicon, germanium and other cubic channels", "design": {"channel": "GaAs", "host": "Y", "guest": "Sc", "share": 0.5, "nitrogen": 0}, "what": "one periodic stack of amorphous ScYO₃ and GaAs(001), with two interfaces", "formula": "Ga48Sc26Y26As40O90", "method": "A stack is periodic, with two abrupt interfaces on GaAs(001), and has no native oxide, interlayer, hydrogen or fixed charge. Both of the channel's faces end in Ga. The insulator has just enough extra anions to take the electrons of the faces' cut bonds. The insulator was melted and quenched between the faces by the learned potential PET-MAD, with every mass set to 25 u, under restraints that keep the channel whole, its back bonds free of anions, the anions apart and the film unpolarised. Then r²SCAN relaxed it for up to about eight steps at one k-point, with the channel's inner planes held, and lined up the two sides by the potentials at their atoms. The insulator's edges are medians over 6 cells of the glass alone, which PET-MAD quenched and r²SCAN relaxed. They are from PBE0 with 1/ε∞ of exact exchange, in one snapshot of PET-MAD's zero-point and 300 K vibrations. The channel's edges are HSE06's at r²SCAN's lattice, with the valence edge raised as spin–orbit coupling raises r²SCAN's. The code is our DFT code, but for the channel's lattice and spin–orbit shift and the glass's ε∞, which are VASP's.", "check_against_measurements": {"summary": "This method failed its check, against internal photoemission from one group on 12 channels and photoemission from seven groups on silicon. Between channels, a change in the insulator's conduction edge over the channel's valence edge was 0.68 eV off (root mean square), where 0.5 was allowed and predicting no change gives 0.70. A change of insulator was 0.69 eV off for electrons, against 0.64, and 0.87 for holes, against 0.92. Without silica, both were about twice as far off as predicting no change. Against internal photoemission, the conduction edges of insulators other than silica lay 0.5 eV too low on silicon, on average, and 0.5 eV too high on germanium. Barriers for holes were 0.7 eV too high on average, and Al₂O₃'s and HfO₂'s on silicon 0.9 to 2.3 eV too high. Nine of the alloy channels weren't compared, SiGe among them. The channel's gap, which the barrier for electrons subtracts, is unchecked, as are the density, the permittivity and the bonds.", "properties": {}}, "caveats": ["The potential feels no long-range field, and it sets where the ions near the interface end up, and so the interface's dipole. Melting eight pairs again in r²SCAN moved their mean barriers by up to 0.7 eV, and the standard errors leave that out.", "A stack has a gap if r²SCAN gives it over 0.3 eV at its one k-point. The others are averaged in, and the mean is unsound if they are the majority.", "By our own rule, a cell is partly crystallised if its cations' strongest Bragg peak is over half a perfect crystal's. Glassy ones have 0.15 to 0.4 of it, and some lie between.", "The hybrid's gaps of these glasses can miss those of real films by about 2 eV either way. Silica's is 9.9 eV against a measured 8.9 (Afanas'ev and Stesmans, 2000)."], "this_stack": {"electron_barrier_ev": 1.942, "hole_barrier_ev": 2.708, "r2scan_gap_at_one_k_point_ev": 1.783}, "mean_of_all_stacks": {"electron_barrier_ev": 1.912, "hole_barrier_ev": 2.736, "percent_with_a_gap": 100.0}, "partly_crystallised": false, "strongest_bragg_peak_of_the_cations": 0.293, "mean_atom_of_the_channel_faces": {"bonds_to_insulator_anions": 2.0, "bonds_to_insulator_cations": 0.125, "bonds_along_the_face": 0.0, "share_with_under_four_bonds": 0.0}, "largest_force_left_ev_angstrom": 0.124, "quench_ps": 13.8, "structure_from_learned_potential": {"lattice_angstrom": [[11.336, 0.0, 0.0], [0.0, 11.336, 0.0], [0.0, 0.0, 32.046]], "sites_fractional": [["Ga", 0.9592, 0.9944, 0.449], ["Ga", 0.3, 0.2772, 0.4428], ["Ga", 0.0349, 0.5448, 0.4423], ["Ga", 0.2254, 0.7741, 0.4408], ["Ga", 0.5464, 0.0204, 0.4441], ["Ga", 0.7362, 0.2485, 0.45], ["Ga", 0.4686, 0.5266, 0.4466], ["Ga", 0.7688, 0.76, 0.45], ["As", 0.1362, 0.3807, 0.4004], ["As", 0.3924, 0.1249, 0.4011], ["As", 0.108, 0.8991, 0.3985], ["As", 0.3641, 0.648, 0.3976], ["As", 0.6233, 0.3949, 0.4061], ["As", 0.8672, 0.1361, 0.4009], ["As", 0.6384, 0.8718, 0.4002], ["As", 0.8794, 0.6315, 0.4005], ["Ga", 0.0031, 0.253, 0.3552], ["Ga", 0.2534, 0.0066, 0.3555], ["Ga", 0.0009, 0.7561, 0.3544], ["Ga", 0.2556, 0.5079, 0.3534], ["Ga", 0.5092, 0.2598, 0.3566], ["Ga", 0.7535, 0.0015, 0.3542], ["Ga", 0.5047, 0.7555, 0.3546], ["Ga", 0.752, 0.501, 0.3568], ["As", 0.125, 0.125, 0.3095], ["As", 0.375, 0.375, 0.3095], ["As", 0.125, 0.625, 0.3095], ["As", 0.375, 0.875, 0.3095], ["As", 0.625, 0.125, 0.3095], ["As", 0.875, 0.375, 0.3095], ["As", 0.625, 0.625, 0.3095], ["As", 0.875, 0.875, 0.3095], ["Ga", 0.0, 0.0, 0.2653], ["Ga", 0.25, 0.25, 0.2653], ["Ga", 0.0, 0.5, 0.2653], ["Ga", 0.25, 0.75, 0.2653], ["Ga", 0.5, 0.0, 0.2653], ["Ga", 0.75, 0.25, 0.2653], ["Ga", 0.5, 0.5, 0.2653], ["Ga", 0.75, 0.75, 0.2653], ["As", 0.125, 0.375, 0.2211], ["As", 0.375, 0.125, 0.2211], ["As", 0.125, 0.875, 0.2211], ["As", 0.375, 0.625, 0.2211], ["As", 0.625, 0.375, 0.2211], ["As", 0.875, 0.125, 0.2211], ["As", 0.625, 0.875, 0.2211], ["As", 0.875, 0.625, 0.2211], ["Ga", 0.0, 0.25, 0.1769], ["Ga", 0.25, 0.0, 0.1769], ["Ga", 0.0, 0.75, 0.1769], ["Ga", 0.25, 0.5, 0.1769], ["Ga", 0.5, 0.25, 0.1769], ["Ga", 0.75, 0.0, 0.1769], ["Ga", 0.5, 0.75, 0.1769], ["Ga", 0.75, 0.5, 0.1769], ["As", 0.125, 0.125, 0.1327], ["As", 0.375, 0.375, 0.1327], ["As", 0.125, 0.625, 0.1327], ["As", 0.375, 0.875, 0.1327], ["As", 0.625, 0.125, 0.1327], ["As", 0.875, 0.375, 0.1327], ["As", 0.625, 0.625, 0.1327], ["As", 0.875, 0.875, 0.1327], ["Ga", 0.0008, 0.0024, 0.0881], ["Ga", 0.2465, 0.2526, 0.085], ["Ga", 0.9983, 0.497, 0.0902], ["Ga", 0.2567, 0.7479, 0.0891], ["Ga", 0.4975, 0.0052, 0.0854], ["Ga", 0.7483, 0.2518, 0.0863], ["Ga", 0.4995, 0.5012, 0.0867], ["Ga", 0.7503, 0.7505, 0.0886], ["As", 0.1233, 0.3907, 0.0429], ["As", 0.3673, 0.1266, 0.0356], ["As", 0.1271, 0.8703, 0.0466], ["As", 0.3877, 0.6357, 0.0425], ["As", 0.6193, 0.3758, 0.0394], ["As", 0.887, 0.1358, 0.0418], ["As", 0.6403, 0.8846, 0.0433], ["As", 0.8656, 0.6103, 0.0452], ["Ga", 0.9917, 0.2817, 0.9961], ["Ga", 0.2743, 0.9529, 0.9983], ["Ga", 0.0174, 0.7154, 0.0103], ["Ga", 0.2404, 0.5344, 0.9999], ["Ga", 0.5113, 0.2441, 0.9909], ["Ga", 0.7459, 0.0318, 0.9992], ["Ga", 0.5152, 0.7679, 0.9986], ["Ga", 0.7625, 0.4782, 0.9945], ["O", 0.0458, 0.8461, 0.5415], ["Y", 0.5521, 0.8518, 0.6263], ["Y", 0.8291, 0.824, 0.6941], ["Sc", 0.5994, 0.921, 0.7315], ["O", 0.4582, 0.8203, 0.7536], ["O", 0.3775, 0.1103, 0.7941], ["O", 0.7218, 0.2552, 0.6699], ["O", 0.5978, 0.7357, 0.9498], ["Sc", 0.7321, 0.2556, 0.8326], ["Sc", 0.3778, 0.1227, 0.5995], ["O", 0.4747, 0.48, 0.6536], ["O", 0.6384, 0.1343, 0.4727], ["O", 0.3216, 0.223, 0.8696], ["O", 0.2917, 0.2886, 0.602], ["O", 0.0916, 0.5136, 0.7323], ["Sc", 0.6007, 0.1182, 0.6688], ["O", 0.918, 0.4259, 0.8657], ["O", 0.7815, 0.2963, 0.5852], ["O", 0.411, 0.4856, 0.8829], ["O", 0.2245, 0.5056, 0.6456], ["O", 0.7975, 0.8057, 0.6155], ["O", 0.6307, 0.1328, 0.9807], ["O", 0.7278, 0.5334, 0.5775], ["O", 0.1337, 0.707, 0.883], ["Y", 0.125, 0.3846, 0.6016], ["O", 0.9468, 0.6319, 0.5671], ["Sc", 0.4404, 0.7636, 0.8163], ["O", 0.4814, 0.3735, 0.8032], ["O", 0.4968, 0.258, 0.9324], ["Sc", 0.1288, 0.86, 0.8419], ["O", 0.602, 0.1338, 0.735], ["O", 0.0253, 0.9206, 0.8888], ["Sc", 0.6264, 0.1249, 0.9172], ["O", 0.1742, 0.7539, 0.7229], ["Y", 0.8122, 0.5098, 0.7276], ["O", 0.8992, 0.3393, 0.7125], ["Sc", 0.7722, 0.2195, 0.7361], ["O", 0.5746, 0.6474, 0.828], ["O", 0.4416, 0.9537, 0.5745], ["O", 0.1131, 0.5215, 0.8228], ["O", 0.5145, 0.9956, 0.902], ["Y", 0.626, 0.3915, 0.6173], ["O", 0.6576, 0.4131, 0.8629], ["O", 0.8366, 0.2877, 0.494], ["O", 0.4617, 0.1925, 0.5519], ["O", 0.8712, 0.3689, 0.97], ["Sc", 0.0786, 0.3594, 0.8478], ["Y", 0.3674, 0.597, 0.6025], ["O", 0.9087, 0.6453, 0.6832], ["O", 0.7108, 0.5279, 0.6617], ["O", 0.7149, 0.5234, 0.941], ["Y", 0.7235, 0.7692, 0.8114], ["O", 0.9437, 0.7861, 0.9641], ["O", 0.1266, 0.2618, 0.7928], ["O", 0.2068, 0.054, 0.5921], ["O", 0.5852, 0.1748, 0.8516], ["Sc", 0.2345, 0.1203, 0.8296], ["Y", 0.4462, 0.2439, 0.7556], ["Sc", 0.3523, 0.355, 0.6587], ["O", 0.7371, 0.6933, 0.5022], ["O", 0.7385, 0.9946, 0.6808], ["O", 0.2636, 0.8627, 0.4875], ["O", 0.4042, 0.8698, 0.9778], ["Y", 0.9584, 0.0956, 0.9109], ["Y", 0.878, 0.4465, 0.5472], ["O", 0.2186, 0.9967, 0.6966], ["Y", 0.5889, 0.0548, 0.54], ["Sc", 0.38, 0.8859, 0.9131], ["Sc", 0.8362, 0.6096, 0.6228], ["Sc", 0.7988, 0.3921, 0.909], ["Sc", 0.6047, 0.6, 0.538], ["O", 0.475, 0.2266, 0.6459], ["O", 0.7896, 0.212, 0.8946], ["O", 0.3149, 0.4217, 0.9708], ["Sc", 0.8867, 0.2887, 0.6454], ["O", 0.5325, 0.7163, 0.5749], ["O", 0.0372, 0.7511, 0.8032], ["O", 0.0036, 0.4776, 0.4933], ["O", 0.4972, 0.4674, 0.5661], ["O", 0.8722, 0.8736, 0.4717], ["O", 0.2767, 0.7313, 0.5662], ["Sc", 0.0907, 0.9446, 0.7315], ["O", 0.9943, 0.916, 0.6795], ["O", 0.0173, 0.1165, 0.7325], ["O", 0.4873, 0.6266, 0.4914], ["O", 0.4878, 0.9681, 0.68], ["O", 0.6365, 0.773, 0.6861], ["O", 0.8264, 0.1521, 0.7948], ["Sc", 0.0001, 0.1302, 0.7944], ["Sc", 0.2565, 0.5767, 0.8671], ["Sc", 0.4723, 0.3275, 0.8654], ["O", 0.722, 0.3513, 0.7745], ["O", 0.1371, 0.6551, 0.4652], ["O", 0.2162, 0.9331, 0.9438], ["Sc", 0.4807, 0.0313, 0.84], ["O", 0.9206, 0.1159, 0.6167], ["O", 0.114, 0.9924, 0.7981], ["Y", 0.9468, 0.6143, 0.8443], ["O", 0.2907, 0.6725, 0.811], ["O", 0.0149, 0.0831, 0.4958], ["O", 0.0765, 0.2628, 0.6567], ["O", 0.0698, 0.208, 0.9521], ["Y", 0.8777, 0.1605, 0.549], ["O", 0.2313, 0.2366, 0.4935], ["O", 0.2278, 0.4929, 0.5562], ["O", 0.9412, 0.4522, 0.6215], ["O", 0.5205, 0.9378, 0.4921], ["O", 0.3047, 0.9496, 0.8538], ["O", 0.629, 0.0408, 0.6107], ["O", 0.3032, 0.3067, 0.7153], ["O", 0.392, 0.3945, 0.4673], ["Y", 0.3616, 0.3538, 0.5361], ["Y", 0.1032, 0.3119, 0.7248], ["Y", 0.1251, 0.6573, 0.5352], ["O", 0.0515, 0.1716, 0.8589], ["Y", 0.4168, 0.8069, 0.526], ["O", 0.1746, 0.4231, 0.8927], ["Sc", 0.1504, 0.6386, 0.7758], ["O", 0.1412, 0.6533, 0.9776], ["O", 0.8047, 0.7337, 0.8729], ["O", 0.0193, 0.2975, 0.5512], ["Sc", 0.0973, 0.8031, 0.9327], ["Y", 0.2519, 0.2916, 0.9311], ["O", 0.7858, 0.9912, 0.5531], ["O", 0.4072, 0.7317, 0.8843], ["Y", 0.5569, 0.5992, 0.898], ["O", 0.5709, 0.8965, 0.8202], ["Sc", 0.563, 0.6105, 0.6869], ["Sc", 0.7957, 0.9895, 0.6204], ["Y", 0.0481, 0.286, 0.4844], ["Y", 0.7751, 0.803, 0.9338], ["Y", 0.3432, 0.8477, 0.7013], ["Sc", 0.6182, 0.4879, 0.7991], ["O", 0.4161, 0.7233, 0.6557], ["O", 0.6167, 0.5509, 0.7408], ["O", 0.7839, 0.9972, 0.9417], ["O", 0.7557, 0.8636, 0.755], ["Y", 0.1013, 0.6208, 0.6797], ["Y", 0.0939, 0.0692, 0.6476], ["Y", 0.163, 0.9824, 0.5298], ["Y", 0.8605, 0.8079, 0.5421], ["O", 0.8142, 0.597, 0.7926]]}, "structure_after_r2scan": {"lattice_angstrom": [[11.336, 0.0, 0.0], [0.0, 11.336, 0.0], [0.0, 0.0, 32.046]], "sites_fractional": [["Ga", 0.9544, 0.9801, 0.449], ["Ga", 0.292, 0.27, 0.4414], ["Ga", 0.0295, 0.53, 0.4415], ["Ga", 0.219, 0.7608, 0.4404], ["Ga", 0.5387, 0.0098, 0.444], ["Ga", 0.7285, 0.235, 0.4499], ["Ga", 0.463, 0.5144, 0.446], ["Ga", 0.7623, 0.7487, 0.4496], ["As", 0.1329, 0.3741, 0.399], ["As", 0.3886, 0.119, 0.4007], ["As", 0.1053, 0.8918, 0.3986], ["As", 0.3619, 0.6414, 0.3974], ["As", 0.6203, 0.3874, 0.4064], ["As", 0.8645, 0.128, 0.4012], ["As", 0.6349, 0.8658, 0.3998], ["As", 0.8764, 0.6243, 0.4001], ["Ga", 0.9991, 0.2483, 0.3554], ["Ga", 0.25, 0.0027, 0.3557], ["Ga", 0.9974, 0.7515, 0.3545], ["Ga", 0.2523, 0.5042, 0.3532], ["Ga", 0.5058, 0.2553, 0.3568], ["Ga", 0.7501, 0.9974, 0.3543], ["Ga", 0.5015, 0.7521, 0.3544], ["Ga", 0.7486, 0.497, 0.3566], ["As", 0.125, 0.125, 0.3095], ["As", 0.375, 0.375, 0.3095], ["As", 0.125, 0.625, 0.3095], ["As", 0.375, 0.875, 0.3095], ["As", 0.625, 0.125, 0.3095], ["As", 0.875, 0.375, 0.3095], ["As", 0.625, 0.625, 0.3095], ["As", 0.875, 0.875, 0.3095], ["Ga", 0.0, 0.0, 0.2653], ["Ga", 0.25, 0.25, 0.2653], ["Ga", 0.0, 0.5, 0.2653], ["Ga", 0.25, 0.75, 0.2653], ["Ga", 0.5, 0.0, 0.2653], ["Ga", 0.75, 0.25, 0.2653], ["Ga", 0.5, 0.5, 0.2653], ["Ga", 0.75, 0.75, 0.2653], ["As", 0.125, 0.375, 0.2211], ["As", 0.375, 0.125, 0.2211], ["As", 0.125, 0.875, 0.2211], ["As", 0.375, 0.625, 0.2211], ["As", 0.625, 0.375, 0.2211], ["As", 0.875, 0.125, 0.2211], ["As", 0.625, 0.875, 0.2211], ["As", 0.875, 0.625, 0.2211], ["Ga", 0.0, 0.25, 0.1769], ["Ga", 0.25, 0.0, 0.1769], ["Ga", 0.0, 0.75, 0.1769], ["Ga", 0.25, 0.5, 0.1769], ["Ga", 0.5, 0.25, 0.1769], ["Ga", 0.75, 0.0, 0.1769], ["Ga", 0.5, 0.75, 0.1769], ["Ga", 0.75, 0.5, 0.1769], ["As", 0.125, 0.125, 0.1327], ["As", 0.375, 0.375, 0.1327], ["As", 0.125, 0.625, 0.1327], ["As", 0.375, 0.875, 0.1327], ["As", 0.625, 0.125, 0.1327], ["As", 0.875, 0.375, 0.1327], ["As", 0.625, 0.625, 0.1327], ["As", 0.875, 0.875, 0.1327], ["Ga", 0.0016, 0.001, 0.088], ["Ga", 0.2485, 0.2494, 0.0844], ["Ga", 0.9995, 0.4949, 0.0896], ["Ga", 0.2564, 0.7467, 0.0888], ["Ga", 0.4984, 0.003, 0.0848], ["Ga", 0.7489, 0.2496, 0.0859], ["Ga", 0.5008, 0.4984, 0.0868], ["Ga", 0.7523, 0.7476, 0.0885], ["As", 0.1207, 0.3827, 0.0421], ["As", 0.3668, 0.1212, 0.0345], ["As", 0.1236, 0.8666, 0.0461], ["As", 0.3842, 0.6285, 0.0427], ["As", 0.6193, 0.3709, 0.0391], ["As", 0.884, 0.1288, 0.0414], ["As", 0.6386, 0.8766, 0.0432], ["As", 0.8638, 0.6058, 0.0445], ["Ga", 0.9871, 0.271, 0.995], ["Ga", 0.2694, 0.9457, 0.9972], ["Ga", 0.0151, 0.7111, 0.0095], ["Ga", 0.2373, 0.5261, 0.9997], ["Ga", 0.5149, 0.236, 0.9901], ["Ga", 0.7451, 0.019, 0.9986], ["Ga", 0.5114, 0.7581, 0.999], ["Ga", 0.762, 0.4715, 0.9935], ["O", 0.0355, 0.8243, 0.5415], ["Y", 0.5391, 0.8301, 0.6258], ["Y", 0.8178, 0.8016, 0.6933], ["Sc", 0.59, 0.8994, 0.7302], ["O", 0.4499, 0.8005, 0.7549], ["O", 0.3675, 0.0935, 0.7978], ["O", 0.7065, 0.2328, 0.6692], ["O", 0.5846, 0.7222, 0.9487], ["Sc", 0.7327, 0.24, 0.8323], ["Sc", 0.3645, 0.1036, 0.5996], ["O", 0.463, 0.4564, 0.6519], ["O", 0.6303, 0.1221, 0.4729], ["O", 0.3183, 0.1958, 0.8741], ["O", 0.2812, 0.2706, 0.6013], ["O", 0.0755, 0.496, 0.7305], ["Sc", 0.5875, 0.0956, 0.6684], ["O", 0.9025, 0.4032, 0.8629], ["O", 0.7703, 0.2735, 0.5844], ["O", 0.396, 0.4623, 0.8804], ["O", 0.2112, 0.4859, 0.6454], ["O", 0.7858, 0.7845, 0.6146], ["O", 0.6318, 0.1224, 0.981], ["O", 0.716, 0.511, 0.5762], ["O", 0.1117, 0.6805, 0.8828], ["Y", 0.1131, 0.3639, 0.6012], ["O", 0.9358, 0.6113, 0.5668], ["Sc", 0.4245, 0.7522, 0.8186], ["O", 0.4712, 0.3491, 0.8023], ["O", 0.5081, 0.2503, 0.9315], ["Sc", 0.1272, 0.824, 0.8381], ["O", 0.5904, 0.1072, 0.7351], ["O", 0.0296, 0.9042, 0.8858], ["Sc", 0.6279, 0.1083, 0.9174], ["O", 0.1651, 0.7319, 0.7229], ["Y", 0.799, 0.4871, 0.7265], ["O", 0.8841, 0.3158, 0.7113], ["Sc", 0.7593, 0.1972, 0.736], ["O", 0.5556, 0.6261, 0.8279], ["O", 0.4289, 0.9355, 0.5735], ["O", 0.1062, 0.502, 0.822], ["O", 0.5115, 0.9803, 0.9033], ["Y", 0.6142, 0.3709, 0.6151], ["O", 0.6468, 0.3949, 0.8628], ["O", 0.8282, 0.2718, 0.4942], ["O", 0.4521, 0.1761, 0.5525], ["O", 0.8677, 0.3608, 0.9694], ["Sc", 0.0641, 0.3388, 0.8459], ["Y", 0.3556, 0.5758, 0.6011], ["O", 0.8954, 0.6222, 0.682], ["O", 0.6985, 0.5043, 0.6602], ["O", 0.7123, 0.5149, 0.9399], ["Y", 0.7084, 0.7445, 0.8109], ["O", 0.9386, 0.7751, 0.9624], ["O", 0.0938, 0.2563, 0.7897], ["O", 0.1935, 0.0352, 0.593], ["O", 0.5866, 0.1558, 0.8516], ["Sc", 0.2306, 0.0827, 0.8368], ["Y", 0.4319, 0.2188, 0.7552], ["Sc", 0.3388, 0.3343, 0.6586], ["O", 0.7285, 0.6776, 0.5011], ["O", 0.7268, 0.9715, 0.6802], ["O", 0.2547, 0.8479, 0.4875], ["O", 0.402, 0.8636, 0.9799], ["Y", 0.9582, 0.0762, 0.9101], ["Y", 0.8676, 0.4261, 0.5459], ["O", 0.2118, 0.9703, 0.6953], ["Y", 0.5772, 0.0379, 0.5401], ["Sc", 0.3807, 0.8659, 0.9151], ["Sc", 0.8247, 0.5873, 0.6216], ["Sc", 0.788, 0.3751, 0.909], ["Sc", 0.5941, 0.5818, 0.5372], ["O", 0.4547, 0.1983, 0.6479], ["O", 0.7894, 0.1949, 0.8948], ["O", 0.3123, 0.4194, 0.9679], ["Sc", 0.8726, 0.2666, 0.6443], ["O", 0.5213, 0.6966, 0.5744], ["O", 0.0184, 0.7268, 0.8008], ["O", 0.9959, 0.4621, 0.4923], ["O", 0.4864, 0.4497, 0.5645], ["O", 0.8654, 0.8608, 0.4715], ["O", 0.2665, 0.7113, 0.5646], ["Sc", 0.0858, 0.919, 0.7314], ["O", 0.9865, 0.8883, 0.6799], ["O", 0.0167, 0.0908, 0.7307], ["O", 0.4773, 0.6139, 0.4911], ["O", 0.4774, 0.9436, 0.6798], ["O", 0.6257, 0.7497, 0.6848], ["O", 0.825, 0.1357, 0.7938], ["Sc", 0.999, 0.1085, 0.7922], ["Sc", 0.239, 0.5559, 0.8674], ["Sc", 0.4667, 0.3053, 0.8651], ["O", 0.71, 0.3292, 0.7741], ["O", 0.1312, 0.6405, 0.464], ["O", 0.2146, 0.9179, 0.9427], ["Sc", 0.4803, 0.0142, 0.8414], ["O", 0.909, 0.0932, 0.6163], ["O", 0.1141, 0.9672, 0.7978], ["Y", 0.9334, 0.5938, 0.8437], ["O", 0.2597, 0.6838, 0.8137], ["O", 0.0089, 0.0655, 0.4965], ["O", 0.0627, 0.2418, 0.6554], ["O", 0.0645, 0.1952, 0.9513], ["Y", 0.8697, 0.1397, 0.5482], ["O", 0.2229, 0.2257, 0.4916], ["O", 0.2169, 0.4734, 0.5561], ["O", 0.9272, 0.4295, 0.62], ["O", 0.5102, 0.9233, 0.491], ["O", 0.3094, 0.9216, 0.8542], ["O", 0.6155, 0.02, 0.6106], ["O", 0.2891, 0.2877, 0.7157], ["O", 0.3857, 0.3836, 0.4667], ["Y", 0.3503, 0.3351, 0.5353], ["Y", 0.0881, 0.296, 0.7229], ["Y", 0.1142, 0.6366, 0.5341], ["O", 0.0546, 0.1499, 0.8581], ["Y", 0.4082, 0.789, 0.5247], ["O", 0.16, 0.4052, 0.8917], ["Sc", 0.1353, 0.6179, 0.7744], ["O", 0.1384, 0.6456, 0.9777], ["O", 0.7955, 0.7158, 0.872], ["O", 0.0096, 0.2792, 0.5503], ["Sc", 0.0912, 0.7892, 0.9306], ["Y", 0.2438, 0.2832, 0.9312], ["O", 0.7743, 0.9722, 0.5527], ["O", 0.3933, 0.7081, 0.8864], ["Y", 0.5411, 0.5772, 0.8978], ["O", 0.5621, 0.8735, 0.8229], ["Sc", 0.552, 0.5872, 0.6853], ["Sc", 0.7823, 0.9682, 0.6192], ["Y", 0.0388, 0.2692, 0.4835], ["Y", 0.7658, 0.7823, 0.9334], ["Y", 0.3356, 0.8228, 0.7017], ["Sc", 0.6056, 0.4673, 0.7983], ["O", 0.405, 0.6994, 0.6552], ["O", 0.6042, 0.5283, 0.7396], ["O", 0.7793, 0.9792, 0.9412], ["O", 0.7432, 0.8382, 0.7544], ["Y", 0.0887, 0.6046, 0.6782], ["Y", 0.0813, 0.0469, 0.6491], ["Y", 0.1539, 0.9604, 0.5312], ["Y", 0.8504, 0.7889, 0.5419], ["O", 0.7969, 0.5713, 0.793]]}, "definitions": "The barrier for holes is the channel's valence edge less the insulator's, and that for electrons is the insulator's conduction edge less the channel's. By our own rule, the glass's valence edge passes over one filled level for every 20 anions, which in oxides usually puts it 0.2 to 0.7 eV under the highest, and with nitrogen can put it further. Its conduction edge passes over up to as many empty levels that are spread over fewer than ten atoms.", "run_times": ["r²SCAN and HSE06 on the channel's crystal in our DFT code (8 atoms): 46 s on 16 vCPUs (Intel Xeon).", "melt, quench and vibrations of the glass with PET-MAD, 6 runs (100 atoms): 1,968 to 2,043 s each on 4 vCPUs (AMD EPYC).", "r²SCAN relaxation of the glass in our DFT code, 6 runs (100 atoms): 74 to 296 s each on 16 vCPUs (AMD EPYC).", "levels of the glass in our DFT code, once with HSE06 and twice with dielectric-dependent PBE0, 6 runs (100 atoms): 212 to 437 s each on 16 vCPUs (AMD EPYC, Intel Xeon).", "melt and quench of the insulator on the channel with PET-MAD, 10 runs (230 atoms): 537 to 1,473 s each on 16 vCPUs (AMD EPYC, Intel Xeon).", "r²SCAN relaxation of the stack in our DFT code, 10 runs (230 atoms): 190 to 780 s each on 16 vCPUs (AMD EPYC, Intel Xeon)."]}